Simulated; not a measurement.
{"formula": "Rb2Pu2TiS6", "space_group": "C2/m", "property": "effective masses", "method": {"name": "r²SCAN+rVV10 without spin–orbit coupling or phonons, as the bare bands' conductivity masses, averaged over each edge's carriers at 300 K", "program": "The DFT code and BoltzTraP2 26.3.1", "known_error": "Our tests don't cover masses that fail their checks, or that are from a gap under 0.1 eV."}, "notes": ["Values are capped at 50 mₑ. A heavier mass is only rough, and the interpolation's noise can make it far too light.", "In reality an actinide's 5f bands are much changed by spin–orbit coupling and by correlation, which are left out, so the figures for any edge that is made of them are only a rough guide.", "The remaining notes are on the crystal's structure and ground state.", "A partly filled 5f shell has several states in r²SCAN, and a calculation can end in one that is up to 0.1 eV per atom above the lowest, with another gap and another ranking of the magnetic orders.", "r²SCAN puts the filled 5f levels of plutonium too high and the empty ones too low, so the real gap may be much wider than r²SCAN's.", "The ground state's two gaps alone don't show whether spin–orbit coupling has inverted the bands.", "r²SCAN+rVV10 can choose the wrong magnetic order, or give one to a crystal that really has none."], "caution": "Some of these results are doubtful; see the notes after them.", "values": {"electron_mass_mₑ": null, "hole_mass_mₑ": null}, "structure": {"cell": {"a": 6.865, "b": 11.608, "c": 8.04, "beta": 107}, "sites": [["Rb", "4g", 0, 0.1725, 0], ["Pu", "4h", 0, 0.3331, 0.5], ["Ti", "2c", 0, 0, 0.5], ["S", "4i", 0.2356, 0, 0.3174], ["S", "8j", 0.217, 0.1512, 0.6855]], "relaxed_in": "r²SCAN+rVV10", "starting_structure": "a calculated one from the Alexandria database"}, "ground_state": {"method": "r²SCAN+rVV10", "program": "dft", "energy_above_hull_meV_per_atom": 59, "magnetic_order": "ferromagnetic", "kind_of_order_is_decided_in_this_method": false}, "notes_on_the_results": {"notes": ["Carrier masses, by BoltzTraP2 on the DFT code's bands in r²SCAN+rVV10 without spin–orbit coupling, whose gap is 0.07 eV. They are averaged over the carriers in all of a band edge's valleys at 300 K, with one relaxation time. Below, k is in the reciprocal axes of the conventional cell. The figures in these notes are only a guide, and aren't given as values.", "Electrons, whose edge lies at the zone-boundary point k = (0, 1, 0): 0.58 mₑ along b, 1.53 at 7° from a and 5.58 at 7° from the normal to the ab plane, with a harmonic mean of 1.17. Their density-of-states mass, that of one band with both spins which would hold as many carriers as all their valleys do, is 0.82 mₑ. At the edge's own wavevector, the next band of its spin lies 0.23 eV higher. Among the states within 0.1 eV of the edge, that vertical distance falls to about 0.15 eV. The other spin's edge lies about 0.41 eV higher.", "Holes, whose edge lies at Γ: 0.30 mₑ along a, 1.05 along b and 66 normal to the ab plane, with a harmonic mean of 0.69. Their density-of-states mass, that of one band with both spins which would hold as many carriers as all their valleys do, is 0.97 mₑ. At the edge's own wavevector, the next band of its spin lies 0.26 eV lower. Among the states within 0.1 eV of the edge, that vertical distance falls to about 0.16 eV. The other spin's edge lies about 1.64 eV lower.", "With a gap under 0.1 eV the masses are unsure, since a slight error in the levels could close it, or change a light mass greatly.", "The remaining notes are on the crystal's structure and ground state.", "The ground state's moments on plutonium are the spins alone, without the orbital moments that spin–orbit coupling brings. The real moments on plutonium, and their order, may be quite different, or they may vanish.", "The magnetic order is undecided, since the lowest states are too close to rank with confidence."]}, "run_times": {"this_property": ["r²SCAN+rVV10 single point with band energies, 6 runs (11 atoms, 288 k-points, spin-polarised): from 1.9 min (bands at 55 k-points) to 4.4 min (bands at 320 k-points) on 16 vCPUs (Intel Xeon), summing to 17 min.", "BoltzTraP2, band interpolation and Boltzmann transport (11 atoms, 9 bands, 618 irreducible k-points): 36 s on 4 vCPUs (AMD EPYC).", "Together these used 4.5 vCPU-hours."]}}